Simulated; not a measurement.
{"material": "amorphous Si₃N₄", "defect": "interstitial B", "method": "These results are calculated by density functional theory, in the hybrid HSE06 unless a key names another functional. The film is modelled by 6 periodic cells, with no surface, which were chosen from 32 for a low energy, a wide gap and few dangling bonds. First learned NEP potentials quenched them from the melt at about 20 K/ps and a chosen density, with springs against gas molecules, and the learned PET-MAD-S 1.6 annealed those. r²SCAN then aged each by keeping whichever of over 100 local disturbances lowered it, and r²SCAN+rVV10 relaxed it to zero stress. Plain r²SCAN then relaxed its atoms once more. Each site is a random hollow of a cell. The film only relaxes about the defect, and isn't melted or annealed with it, so an impurity that was there during growth may be bonded otherwise. The search can move the defect by a bond or more, and to another place at each charge. Our plane-wave PAW DFT code relaxed each charge at fixed volume and spin, first in r²SCAN (500 eV) from distorted starts and from the neighbouring charges' structures, and then in HSE06 (450 eV) from the best of those, at Γ. Spin–orbit coupling and zero-point motion are left out. Charged cells have Kumagai and Oba's correction, and vertical levels that of Gake et al., both in our own code, with the film's dielectric constants from perturbation theory in r²SCAN, at Γ in one to three of its cells.", "known_error": "In our tests, mostly on vacancies, H and main-group guests in oxides and nitrides, a site's thermodynamic level in HSE06 moved by 0.05 eV in VASP at the same structures (root mean square), by 0.2 in a cell four times as large, and by 0.2 with 60% more starts, which moved a mean of six sites by 0.1. Most hardly moved, and a few by 1 eV or more. Those starts moved HSE06's vertical levels by 0.4 eV, and formation energies in both HSE06 and r²SCAN by 0.2, apart from two sites in Si₃N₄. Where we compared them, HSE06's gaps of such cells lay from about 1.5 eV under measured ones (SiO₂ and AlN) to about 1 over (Nb₂O₅), so whether a level near an edge is in a real film's gap isn't settled.", "check_against_measurements": "We found no measured level of an identified defect in an amorphous nitride. In HSE06, eleven vertical levels in amorphous oxides were 0.9 eV from measured absorption, photoemission and detrapping energies (root mean square), which misses our bar of 0.6, though an absorption also has the attraction that these leave out. The error in a change was 1.2 eV, against 2.1 for predicting none. HSE06's thermodynamic levels in two silicate glasses failed against redox potentials in melts: under 80% of pairs were in order, and changes were worse than predicting none. A melt compensates each charge and these cells don't, and the errors follow the defect's charge, by about 1 eV for each unit.", "definitions": "A level is the Fermi level at which two relaxed charges are equal in energy, whatever barrier lies between them. A vertical level keeps the atoms of its first charge, and has no attraction between electron and hole. Each method's edges are its own highest filled and lowest empty levels of the same cell with nothing added. They can be tail states, and they and the film's own traps can lie on the miscoordinated atoms that a fast quench leaves. U is the level at which a charge gains an electron less that at which it loses one. It is given only at sites where every carrier is on or beside the defect, and the spin on the B changes in both steps with no bond between anions made or broken, so its mean needn't be the difference of the mean levels. A carrier counts as spread if under about half of it lies in a sphere of 15 atoms' volume. So small a cell can't hold a shallow, hydrogen-like state. A state with no unpaired electron is spin-restricted. Each method has its own state of each charge, which is the lowest that it found, except that one with a spread carrier has to be 0.7 eV lower to count, and one with a carrier trapped elsewhere 0.5 eV. Charges that weren't tried can be lower, as the film itself can trap further carriers. A bond is any contact within 0.45 Å of the covalent radii's sum that no third atom bridges at over 80°. Formation energies have the Fermi level at the method's own valence edge, and exchange atoms with α-rhombohedral B. They leave out what the glass itself gained, where undoing the defect shows a gain. If the B held all the change, its formal valence would be the charge. An atom's spin or share is that in its Voronoi cell.", "charges_tried": ["+3", "+2", "+1"], "site": "2 of 6", "place_angstrom": [8.25, 5.94, 6.19], "the_host_cells_atoms_by_number_of_bonds_in_r2scan": {"N": {"2": 1, "3": 60, "4": 3}, "Si": {"4": 46, "5": 2}}, "structure_before_relaxing_made_from_the_r2scan_host": {"lattice_angstrom": [[10.619, -0.158, -0.106], [-0.158, 10.69, -0.141], [-0.106, -0.141, 10.479]], "positions_angstrom": {"N1": [0.55, 4.46, 7.62], "N2": [4.6, 6.64, 1.6], "N3": [0.06, 0.04, 9.48], "N4": [8.17, 7.61, 5.54], "N5": [5.01, 1.41, 7.91], "N6": [9.99, 6.92, 7.73], "N7": [3.79, 0.19, 2.84], "N8": [1.54, 6.43, 2.78], "N9": [5.34, 2.45, 2.53], "N10": [9.63, 4.79, 9.61], "N11": [8.57, 9.39, 0.23], "N12": [2.85, 2.61, 3.83], "N13": [8.96, 4.4, 1.33], "N14": [6.06, 8.9, 1.23], "N15": [9.39, 5.34, 3.94], "N16": [0.97, 1.73, 7.36], "N17": [8.9, 1.53, 7.37], "N18": [7.3, 2.91, 9.3], "N19": [1.65, 4.62, 5.12], "N20": [2.07, 8.1, 8.61], "N21": [0.48, 9.07, 1.73], "N22": [0.34, 3.34, 2.8], "N23": [2.88, 5.61, 7.9], "N24": [4.03, 3.67, 6.18], "N25": [1.42, 6.94, 6.08], "N26": [4.28, 9.87, 5.14], "N27": [3.47, 9.45, 0.34], "N28": [5.15, 1.53, 4.97], "N29": [1.36, 10.52, 4.1], "N30": [-0.05, 8.21, 4.43], "N31": [8.09, 2.64, 3.16], "N32": [10.11, 2.69, 4.92], "N33": [9.4, 1.93, 0.3], "N34": [3.03, 3.09, 8.62], "N35": [6.72, 2.96, 6.47], "N36": [8.3, 8.12, 2.8], "N37": [1.63, 1.11, 1.49], "N38": [6.93, 7.29, 7.66], "N39": [3.98, 5.3, 3.74], "N40": [2.85, 8.22, 4.15], "N41": [4.43, 7.19, 9.51], "N42": [4.89, 9.41, 8.45], "N43": [5.58, 4.73, 8.1], "N44": [5.77, 7.71, 4.06], "N45": [2.2, 6.57, 0.4], "N46": [4.1, 1.62, 0.25], "N47": [9.72, 0.06, 5.54], "N48": [6.36, 5.55, 5.37], "N49": [7.35, 0.08, 9.34], "N50": [6.81, -0.2, 6.52], "N51": [6.74, 5.3, 2.7], "N52": [0.83, 9.57, 6.78], "N53": [9.88, 0.44, 2.74], "N54": [7.0, 0.95, 1.13], "N55": [2.98, 3.95, 1.55], "N56": [4.83, 7.48, 6.45], "N57": [7.17, 5.92, -0.07], "N58": [9.87, 6.99, 0.83], "N59": [8.34, 4.55, 7.32], "N60": [5.41, 4.22, 0.36], "N61": [8.78, 9.35, 7.65], "N62": [2.68, 0.18, 8.81], "N63": [6.59, 10.54, 3.47], "N64": [0.72, 2.88, 10.04], "Si65": [0.19, 9.79, 5.16], "Si66": [4.62, 8.1, 0.63], "Si67": [0.58, 10.62, 2.52], "Si68": [3.36, 0.32, 1.18], "Si69": [1.91, 2.86, 2.38], "Si70": [5.16, 2.37, 6.41], "Si71": [6.01, 0.01, 8.06], "Si72": [3.22, 4.07, 4.69], "Si73": [8.54, 7.73, 7.23], "Si74": [5.89, 0.03, 5.09], "Si75": [6.84, 1.52, 2.72], "Si76": [4.31, 8.19, 5.04], "Si77": [7.69, 1.59, 10.31], "Si78": [8.51, -0.06, 6.72], "Si79": [5.98, 5.63, 1.19], "Si80": [5.6, 5.83, 3.87], "Si81": [3.21, 9.35, 9.07], "Si82": [0.13, 4.29, 4.31], "Si83": [1.45, 7.29, 4.33], "Si84": [6.7, 8.83, 2.92], "Si85": [3.69, 1.57, 9.02], "Si86": [9.71, 1.98, 3.33], "Si87": [8.93, 9.93, 9.21], "Si88": [9.95, 3.58, 0.15], "Si89": [8.23, 4.39, 2.87], "Si90": [1.65, 5.39, 6.66], "Si91": [4.47, 3.08, 1.15], "Si92": [3.94, 4.32, 7.79], "Si93": [1.3, 3.11, 8.44], "Si94": [10.22, 1.64, 6.21], "Si95": [6.99, 10.07, 0.37], "Si96": [4.25, 1.71, 3.57], "Si97": [9.39, 8.5, 1.46], "Si98": [3.05, 5.73, 2.02], "Si99": [9.09, 7.19, 4.14], "Si100": [6.51, 7.19, 5.89], "Si101": [0.37, 1.46, 0.15], "Si102": [1.14, 0.17, 8.07], "Si103": [8.85, 5.76, 0.32], "Si104": [7.93, 2.86, 7.65], "Si105": [2.77, 6.66, 9.3], "Si106": [0.94, 7.31, 1.36], "Si107": [5.31, 7.75, 8.09], "Si108": [6.71, 4.64, 6.7], "Si109": [2.96, 9.94, 4.0], "Si110": [6.38, 4.36, 9.57], "Si111": [0.9, 7.96, 7.35], "Si112": [9.78, 5.19, 8.0], "B113": [8.25, 5.94, 6.19]}}, "gap_in_hse06_ev": 4.48, "gap_in_r2scan_ev": 3.59, "levels": [{"charges": "+3/+2", "above_valence_edge_in_hse06_ev": 2.19, "below_conduction_edge_in_hse06_ev": 2.29, "above_valence_edge_in_r2scan_ev": 1.55, "notes_on_hse06": ["Here a carrier lies mainly on the film's atoms beyond the defect's first neighbours at charge +2, in a trap that the film has anyway or that the defect made."]}, {"charges": "+2/+1", "above_valence_edge_in_hse06_ev": 1.14, "below_conduction_edge_in_hse06_ev": 3.34, "above_valence_edge_in_r2scan_ev": 0.43, "notes_on_hse06": ["Here a carrier lies mainly on the film's atoms beyond the defect's first neighbours at charge +2, in a trap that the film has anyway or that the defect made."]}, {"charges": "+3/+1", "above_valence_edge_in_hse06_ev": 1.66, "below_conduction_edge_in_hse06_ev": 2.81, "above_valence_edge_in_r2scan_ev": 0.99}], "states_in_hse06": [{"charge": "+3", "unpaired_electrons": 0, "lowest_of_the_charges_tried_at_fermi_levels": "below 1.66 eV", "formation_energy_in_r2scan_ev": -1.91, "correction_included_in_hse06_ev": 1.96, "bonds_of_the_added_B": "N at 1.41, N at 1.52, N at 1.55 Å", "unpaired_electrons_tried_in_either_method": [0], "starts": {"HSE06": 1, "r²SCAN": 15}, "largest_force_ev_per_angstrom": 0.039, "relaxed_positions_of_atoms_that_moved_over_0.15_angstrom": {"N4": [8.11, 7.77, 5.57], "N10": [9.47, 4.83, 9.58], "N13": [9.11, 4.49, 1.43], "N15": [9.25, 4.9, 4.28], "N22": [0.32, 3.05, 2.93], "N32": [9.93, 3.04, 5.47], "N33": [9.43, 1.97, 0.58], "N36": [8.27, 8.29, 2.77], "N53": [9.85, 0.19, 2.55], "N59": [8.5, 4.49, 6.99], "Si65": [0.27, 9.92, 5.19], "Si82": [0.18, 4.03, 4.35], "Si86": [9.54, 1.81, 2.45], "Si94": [10.2, 1.65, 6.36], "Si97": [9.45, 8.65, 1.43], "Si99": [8.99, 7.76, 4.18], "B113": [9.08, 4.15, 5.59]}}, {"charge": "+2", "unpaired_electrons": 1, "carriers": "some trapped elsewhere in the film", "formation_energy_in_r2scan_ev": -0.36, "correction_included_in_hse06_ev": 1.02, "bonds_of_the_added_B": "N at 1.41, N at 1.48, N at 1.56 Å", "atoms_with_most_spin": [{"atom": "Si99", "spin": 0.58, "from_the_added_atom_angstrom": 3.8, "bonds": "N at 1.73, N at 1.74, N at 1.75 Å"}, {"atom": "N15", "spin": 0.1, "from_the_added_atom_angstrom": 1.5, "bonds": "B at 1.48, Si at 1.77, Si at 1.81 Å"}], "other_minima": [{"uncorrected_energy_over_this_in_hse06_ev": 0.75, "unpaired_electrons": 1, "carriers": "on or beside the defect"}], "unpaired_electrons_tried_in_either_method": [1], "starts": {"HSE06": 3, "r²SCAN": 20}, "largest_force_ev_per_angstrom": 0.009, "relaxed_positions_of_atoms_that_moved_over_0.15_angstrom": {"N1": [0.63, 4.55, 7.73], "N4": [8.11, 7.84, 5.54], "N10": [9.47, 4.84, 9.59], "N13": [9.11, 4.49, 1.44], "N15": [9.23, 4.73, 4.31], "N17": [8.87, 1.44, 7.49], "N22": [0.32, 3.03, 2.93], "N30": [-0.04, 8.38, 4.44], "N31": [8.08, 2.52, 3.04], "N32": [9.98, 2.98, 5.54], "N33": [9.43, 1.98, 0.58], "N36": [8.27, 8.41, 2.75], "N53": [9.86, 0.2, 2.53], "N59": [8.51, 4.45, 7.01], "Si82": [0.18, 3.97, 4.39], "Si86": [9.54, 1.8, 2.45], "Si94": [10.21, 1.6, 6.42], "Si97": [9.44, 8.67, 1.45], "Si99": [9.01, 7.56, 4.09], "B113": [9.08, 4.06, 5.61]}}, {"charge": "+1", "unpaired_electrons": 0, "carriers": "on or beside the defect", "lowest_of_the_charges_tried_at_fermi_levels": "above 1.66 eV", "formation_energy_in_r2scan_ev": 0.07, "correction_included_in_hse06_ev": 0.28, "bonds_of_the_added_B": "N at 1.28, Si at 1.91 Å", "other_minima": [{"uncorrected_energy_over_this_in_hse06_ev": 0.16, "unpaired_electrons": 0}], "unpaired_electrons_tried_in_either_method": [0, 2], "starts": {"HSE06": 2, "r²SCAN": 31}, "largest_force_ev_per_angstrom": 0.018, "relaxed_positions_of_atoms_that_moved_over_0.15_angstrom": {"N4": [8.05, 8.03, 5.62], "N15": [9.41, 4.71, 3.96], "N22": [0.38, 3.18, 2.76], "N30": [-0.02, 8.39, 4.45], "N31": [8.09, 2.45, 3.13], "N32": [10.21, 2.44, 4.89], "N36": [8.25, 8.44, 2.78], "N48": [6.49, 5.65, 5.37], "N53": [9.9, 0.31, 2.66], "Si65": [0.29, 9.9, 5.21], "Si82": [0.31, 3.95, 4.32], "Si86": [9.73, 1.81, 3.3], "Si89": [8.15, 4.11, 2.76], "Si99": [8.96, 7.84, 4.21], "B113": [9.1, 5.94, 4.13]}}]}